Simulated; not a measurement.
{"formula": "GaSnO2Cl", "space_group": "P2_1/m", "property": "orbital make-up of the electronic states", "method": {"name": "r²SCAN+rVV10, with Löwdin's projections of the states", "program": "our DFT code", "known_error": "In our tests on 61 crystals, our DFT code and VASP agreed within 0.05 eV on a centre and 1 point on a share nine times in ten, but another choice of orbitals often changes a share by 10 to 60% of itself, and typically moves a centre by 0.1 eV, or by 0.3 for an early metal's d and 0.7 for a metal's p."}, "notes": ["Our DFT code projects the states on free atoms' orbitals, made orthogonal by Löwdin's method, and our own script averages over energy, so counts and shares are approximate.", "A shell's centre is the mean energy of the middle 80% of its filled states, over all its element's atoms, and its marks are the means around their 10% and 90% points. Its count includes its share of the bonds, so a formally empty shell has one too.", "What a shell has below the lowest energy that is counted, as in the 2s bands of N, O and F, is left out, so its count can be short.", "Energies are from the valence-band top, and states are counted down to −12 eV, or −17 for Ga 4s and Sn 5s. A shell may have gaps between its marks, so its centre is a mean and needn't be a level. Weight in a distant band can pull a mark far out, and the centre too.", "The shares of the highest filled and the lowest empty state are means over any states that are degenerate with them. Those within 0.3 eV can differ, since a flatter band nearby can outweigh that state.", "The rest of the states lies in shells that aren't named, such as most elements' outer s, or in no orbital, as between the atoms.", "These states are calculated without spin–orbit coupling, which would split Sn 5p.", "The remaining notes are on the crystal's structure and ground state.", "The gap in r²SCAN+rVV10 is typically 20 to 30% too narrow, by our tests."], "structure": {"cell": {"a": 7.18, "b": 3.819, "c": 7.329, "beta": 96.96}, "sites": [["Ga", "2e", 0.1412, 0.25, 0.0905], ["Sn", "2e", 0.6375, 0.25, 0.1774], ["O", "2e", 0.3702, 0.25, 0.9849], ["O", "2e", 0.8792, 0.25, 0.9983], ["Cl", "2e", 0.1901, 0.25, 0.3864]], "relaxed_in": "r²SCAN+rVV10", "starting_structure": "a calculated one from the Alexandria database"}, "values": {"filled_shells": {"Ga 4s": {"electrons_per_atom": 0.6, "centre_eV": -6.92, "lower_mark_eV": -12.3, "upper_mark_eV": -4.7}, "Ga 4p": {"electrons_per_atom": 0.8, "centre_eV": -4.29, "lower_mark_eV": -6.2, "upper_mark_eV": -2.4}, "Sn 5s": {"electrons_per_atom": 1.6, "centre_eV": -3.9, "lower_mark_eV": -7.4, "upper_mark_eV": -0.3}, "Sn 5p": {"electrons_per_atom": 1.1, "centre_eV": -2.71, "lower_mark_eV": -5.3, "upper_mark_eV": -0.3}, "O 2p": {"electrons_per_atom": 4.9, "centre_eV": -3.85, "lower_mark_eV": -6.9, "upper_mark_eV": -1.5}, "Cl 3p": {"electrons_per_atom": 5.4, "centre_eV": -2.36, "lower_mark_eV": -4.3, "upper_mark_eV": -1.4}}, "shares_within_0.3_eV_of_the_valence_band_top_percent": {"O 2p": 34, "Sn 5s": 32, "Sn 5p": 22, "Cl 3p": 8, "Ga 4p": 1, "the rest": 2}, "shares_within_0.3_eV_of_the_conduction_band_bottom_percent": {"Sn 5p": 60, "O 2p": 9, "Ga 4s": 7, "Ga 4p": 4, "Cl 3p": 4, "Sn 5s": 1, "the rest": 16}, "shares_of_the_highest_filled_state_percent": {"O 2p": 36, "Sn 5s": 29, "Sn 5p": 21, "Cl 3p": 11, "Ga 4p": 1, "the rest": 2}, "shares_of_the_lowest_empty_state_percent": {"Sn 5p": 63, "O 2p": 10, "Ga 4s": 5, "Cl 3p": 4, "Ga 4p": 3, "the rest": 16}}, "ground_state": {"method": "r²SCAN+rVV10", "program": "our DFT code", "energy_above_hull_meV_per_atom": 91, "magnetic_order": "none"}, "run_times": {"this_property": ["Our DFT code, r²SCAN+rVV10 single point with density of states (10 atoms, 112 k-points, 960-point k-mesh for the density of states): 44 s on 16 vCPUs (Intel Xeon)."]}}